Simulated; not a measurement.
{"material": "amorphous In₉₁W₉ oxide", "nominal_atomic_percent": {"In": 34.54, "O": 62.05, "W": 3.42}, "how_its_cells_were_made": "The learned potential PET-MAD-S 1.6 cooled 6 melts of about 98 atoms (starting temperature 3000 to 3800 K) at 66 to 84 K/ps, with its pressure corrected to DFT's, to 45% of their starting temperature, and then to 300 K in a few ps. VASP, in r²SCAN+rVV10 without spin, then relaxed each glass's atoms and volume at 0 K. Springs kept the hot anions from pairing. So fast a quench leaves more disorder than a real glass has, and the composition may really crystallise or unmix.", "cell": "Number 3 of 6. One cell's values scatter about the glass's.", "atoms_in_the_cell": {"In": 34, "O": 60, "W": 3}, "structure": {"method": "A learned potential's quench, last relaxed in r²SCAN+rVV10 by our DFT code.", "cubic_cell_side_angstrom": 10.847, "positions_angstrom": {"In": [[4.54, 3.95, 5.47], [9.74, 10.69, 2.78], [6.9, 2.79, 7.64], [6.53, 4.07, 0.66], [4.11, 3.1, 2.23], [9.61, 6.68, 10.19], [9.65, 3.22, 5.65], [0.99, 7.68, 2.22], [1.28, 2.24, 3.25], [10.36, 10.03, 10.47], [6.6, 5.53, 3.75], [4.62, 0.29, 5.8], [9.5, 7.64, 4.47], [1.28, 5.19, 4.37], [7.98, 5.73, 6.78], [4.09, 6.83, 1.98], [4.48, 4.57, 8.6], [9.75, 3.12, 9.49], [9.74, 4.35, 2.08], [3.45, 7.5, 5.26], [6.58, 8.91, 4.85], [1.42, 5.24, 7.66], [7.04, 8.87, 1.72], [4.55, 1.32, 10.09], [6.55, 10.13, 8.43], [1.67, 4.43, 0.01], [6.99, 1.89, 4.21], [1.48, 1.41, 0.09], [0.01, 8.24, 7.44], [1.99, 7.54, 10.16], [1.71, 2.28, 7.35], [7.54, 1.14, 0.68], [2.7, 10.25, 7.99], [1.25, 10.16, 4.98]], "O": [[1.86, 8.9, 6.55], [2.93, 9.67, 3.72], [7.79, 5.03, 2.06], [4.74, 8.95, 5.85], [5.65, 3.42, 3.69], [4.68, 0.04, 7.98], [9.54, 9.63, 8.51], [9.94, 6.69, 6.31], [10.02, 9.65, 5.94], [3.22, 3.79, 7.12], [7.53, 7.01, 5.11], [8.61, 10.17, 0.95], [5.68, 2.16, 1.09], [5.87, 8.09, 8.45], [8.37, 1.54, 2.64], [0.69, 3.78, 6.25], [6.24, 10.78, 10.35], [3.22, 0.09, 0.31], [2.46, 1.24, 8.98], [5.9, 7.56, 2.92], [5.67, 2.14, 6.07], [8.81, 3.75, 7.68], [10.8, 8.04, 0.38], [5.23, 7.68, 0.21], [5.19, 10.05, 1.96], [6.0, 0.06, 4.3], [10.42, 1.25, 10.09], [0.64, 10.75, 1.41], [3.13, 2.92, 0.25], [2.74, 3.67, 3.87], [2.82, 8.61, 1.32], [8.09, 2.96, 10.7], [8.25, 9.15, 3.47], [0.4, 6.71, 8.83], [10.65, 1.11, 7.26], [0.15, 0.86, 4.2], [7.82, 7.64, 0.16], [1.42, 9.28, 9.28], [8.6, 1.37, 5.64], [3.11, 1.2, 2.67], [7.98, 0.98, 8.24], [2.92, 5.8, 9.19], [10.2, 4.86, 0.06], [2.56, 0.71, 6.1], [1.98, 6.26, 6.0], [2.53, 6.84, 3.46], [5.51, 2.87, 9.19], [4.86, 4.97, 1.6], [4.78, 5.88, 4.8], [5.98, 5.39, 9.9], [10.63, 3.67, 3.83], [0.91, 3.65, 9.01], [7.93, 4.25, 5.08], [7.51, 9.88, 6.6], [0.11, 8.94, 3.6], [10.54, 6.22, 3.14], [0.68, 3.05, 1.4], [6.03, 4.75, 7.15], [8.08, 6.59, 8.77], [2.09, 6.2, 0.93]], "W": [[3.46, 10.26, 2.04], [6.44, 7.13, 9.84], [9.16, 0.12, 6.97]]}}, "density": {"method": "The volume that VASP's r²SCAN+rVV10 gave after the learned potential's quench.", "known_error": "It was 4% from the measured density (root mean square) in 45 oxide glasses and dense films.", "g_per_cm3": 7.05}, "thermal_conductivity": {"method": "Calculated by the harmonic theory of Allen and Feldman, in r²SCAN+rVV10 without spin, by our plane-wave PAW DFT code. That relaxed the cell's atoms again at its volume, to 0.003 eV/Å, and found its force constants by perturbation theory, at 500 eV and Γ. They were interpolated to 4×4×4 wavevectors, with the long-ranged forces of the Born charges. A mode's diffusivity sums its couplings to the others by the heat flux, and we gave that sum's delta function a Gaussian's standard deviation of 1 meV, which is four spacings of the lower half of the modes. The modes have Bose–Einstein statistics, and the structure is frozen at every temperature. Anharmonicity, the long free paths of sound waves, any electrons' heat and a film's interfaces are left out.", "known_error": "It usually reads low, and it failed its check on films. For about 55 bulk oxide glasses at room temperature, it gave a median 0.8 of the measured value, and 0.65 to 1.1 for eight in ten. About a quarter of those were measured as diffusivities, which we multiplied by our own heat capacities. For 19 oxide and nitride films the median was 0.8 too, but that range was 0.5 to 1.6, and it predicted the changes between one laboratory's films no better than assuming none. In–Zn and In–Ga–Zn oxides read 0.45 to 0.75, and no oxide of Hf or Zr could be checked. Other temperatures are nearly unchecked, and the cold values can be much lower still, as Si₃N₄'s was at 100 K.", "at_300_k_w_per_m_k": 0.802, "along_x_y_and_z_at_300_k_w_per_m_k": [0.818, 0.827, 0.761], "by_temperature_w_per_m_k": {"100 K": 0.458, "150 K": 0.597, "200 K": 0.693, "250 K": 0.758, "300 K": 0.802, "400 K": 0.855, "500 K": 0.884, "600 K": 0.901}}, "dielectric_response": {"method": "Perturbation theory in r²SCAN+rVV10 by our DFT code, on a shifted 2×2×2 mesh, with the ions' part from the harmonic modes at Γ. One soft mode can dominate that part in a cell.", "known_error": "These weren't themselves checked against measurements. In 356 oxide cells both constants were a median 2% above those of a method in VASP, whose static constant erred by about 25% against measured oxides. That one was 1.6 to 1.8 times too high for five of nine films with much La or Zr, and only 0.4 to 0.6 of the four highest measured constants, those of Nb₂O₅, SrTa₂O₆, LaLuO₃ and a bismuth borate.", "electronic_dielectric_constant": 4.57, "static_dielectric_constant": 21.5, "mean_born_charges_e": {"In": 3.34, "O": -2.2, "W": 6.14}}, "run_times": ["r²SCAN+rVV10 relaxation, perturbation theory with a field and Allen–Feldman sums in our DFT code (97 atoms): 822 s on 16 vCPUs (AMD EPYC)."]}